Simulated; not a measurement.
{"formula": "LaMg5Pd2", "space_group": "Immm", "property": "electric field gradients and quadrupole couplings", "method": {"name": "r²SCAN", "program": "our DFT code", "known_error": "In our tests on 74 crystals, 83 quadrupole couplings of various elements lay typically 10% from the measured ones, and within 25% four times in five, though small ones can be far off."}, "notes": ["The gradients are for atoms at rest. Vzz is the tensor's principal value of largest size. A coupling is the size of eQVzz/h, for the isotope's tabulated quadrupole moment Q (Stone, IAEA, INDC(NDS)-0833, 2021). A site's number counts its element's sites in the structure's order.", "The gradient at Pd is what is left of large parts that cancel. In our repeats of gradients over 0.3 × 10²¹ V/m² that passed our other checks, our DFT code's and VASP's sizes differed by over a quarter at 3 of 36 sites of Pd and 12 of 55 of Pt."], "caution": "Some of these results are doubtful; see the notes after them.", "structure": {"cell": {"a": 4.235, "b": 8.287, "c": 10.064}, "sites": [["La", "2a", 0, 0, 0], ["Mg", "2d", 0.5, 0, 0.5], ["Mg", "8l", 0, 0.1838, 0.3383], ["Pd", "4j", 0.5, 0, 0.2338]], "relaxed_in": "r²SCAN", "starting_structure": "a calculated one from the Alexandria database"}, "values": {"sites": {"La": {"Vzz_1e21_V_per_m2": 12.2, "asymmetry": 0.04, "Vzz_axis": "along b", "isotope": "139La", "quadrupole_coupling_size_MHz": 60.9, "highest_NQR_line_MHz": 13.1}, "Mg1": {"Vzz_1e21_V_per_m2": -1.58, "asymmetry": 0.04, "isotope": "25Mg", "quadrupole_coupling_size_MHz": 7.6, "highest_NQR_line_MHz": 2.28}, "Mg2": {"Vzz_1e21_V_per_m2": -1.05, "asymmetry": 0.6, "isotope": "25Mg", "quadrupole_coupling_size_MHz": 5.07, "highest_NQR_line_MHz": 1.43}, "Pd": {"Vzz_1e21_V_per_m2": -3.39, "asymmetry": 0.21, "isotope": "105Pd", "quadrupole_coupling_size_MHz": 54.1, "highest_NQR_line_MHz": 16.1}}}, "ground_state": {"method": "r²SCAN", "program": "our DFT code", "energy_above_hull_meV_per_atom": 23, "magnetic_order": "none"}, "notes_on_the_results": {"notes": ["At Mg1, Mg2 and Pd, a coarser mesh of k-points may change the gradient by up to a quarter, or by 0.04 × 10²¹ V/m² where it is small."]}, "run_times": {"this_property": ["Our DFT code, r²SCAN single point with electric field gradients, 2 runs (8 atoms): 11 s (1,152 k-points) and 18 s (2,304 k-points) on 16 vCPUs (AMD EPYC)."]}}